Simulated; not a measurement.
{"formula": "ScTaN2", "space_group": "P6_3/mmc", "property": "optical response and colour of a metal", "method": {"name": "r²SCAN", "program": "dft", "known_error": "In our tests on 21 metals, its reflectance near 633 nm missed the measured one by 4 percentage points in the median, but by 19 to 28 in copper, TiN and AuAl₂, and in an earlier test by 38 in VN."}, "notes": ["The spectrum is that of independent particles, without local fields or spin–orbit coupling. The free electrons' damping isn't calculated, but taken as 0.1 eV. The transitions between bands are smeared by 0.1 eV, and their lifetimes, which would smooth peaks and dips, are left out.", "A reflectance is a flat surface's at normal incidence, and the colour is that of its mirror reflection in daylight. They and ε are means over polarisations. The film is free-standing and has that mean ε, and the sunlight is AM1.5G. The sphere is far smaller than the wavelength, and a value for a range is a mean over photon energy."], "caution": "Some of these results are doubtful; see the notes after them.", "structure": {"cell": {"a": 3.058, "c": 10.591}, "sites": [["Sc", "2a", 0, 0, 0], ["Ta", "2c", "1/3", "2/3", 0.25], ["N", "4f", "1/3", "2/3", 0.6241]], "relaxed_in": "r²SCAN", "starting_structure": "a calculated one from the Materials Project"}, "values": {"unscreened_plasma_energy_of_free_electrons_eV": null, "polarisation_of_plasmon_and_onset": "none, as they are those of the mean ε", "lowest_plasmon_eV": null, "interband_onset_eV": null, "reflectance_percent": {"450 nm": 55, "550 nm": 49, "633 nm": 46, "650 nm": 45}, "permittivity_at_633_nm": {"ε1": 20, "ε2": 14}, "interband_ε2": {"0.5 eV": 4.1, "0.75 eV": 3.8, "1 eV": 3.6, "1.25 eV": 4.5, "1.5 eV": 12, "2 eV": 15, "3 eV": 15, "5 eV": 6.3}, "colour_CIELAB": {"L*": 76, "a*": 1, "b*": -5, "C*": 5}, "sunlight_absorbed_by_an_opaque_piece_percent": 54, "daylight_through_a_10_nm_film_percent": 21, "width_of_hyperbolic_range_eV": 0.0, "absorption_of_a_small_sphere_in_water_um2_per_um3": {"400 to 700 nm": 10, "700 to 1350 nm": 1.7}, "mean_interband_ε2_from_800_to_2500_nm": 5.3}, "ground_state": {"method": "r²SCAN", "program": "dft", "energy_above_hull_meV_per_atom": 0, "magnetic_order": "none"}, "notes_on_the_results": {"notes": ["In this method it is a semimetal, whose few free carriers depend on how the Fermi level is smeared. Their plasma energy comes out about 0.5 eV (0.5 across c and 0.3 along c), which is too rough to count as a value, and the plasmon gets none either.", "Up to 8 eV, the mean ε₂ of the transitions between bands has local peaks of 23 at 2.7 eV and 11 at 5.7 eV. It is already over 1 at 0.3 eV, the lowest energy that is looked at, so no onset is given.", "At 633 nm, depending on the polarisation, it reflects 45% across c and 49% along c, a contrast of 4 points.", "Between 0.5 and 5 eV, a small sphere of it in water absorbs with its most prominent peak at 3.84 eV, where its cross-section for each volume is 36 μm² per μm³ and ε is 0.89 + 6.9i for the polarisation that absorbs most. The sphere's plasmon needs ε₁ near −3.5 and a small ε₂.", "From 3.38 eV to 3.70 eV, ε₁ is negative for one polarisation and positive for another, and that is the widest of several such stretches. But to count as hyperbolic it has to be larger in size than ε₂ in both, and no such range is 0.05 eV wide. Within that stretch it comes nearest at 3.56 eV, where ε is −0.78 + 9.7i across c and 2.1 + 3.6i along c.", "The remaining notes are on the crystal's structure and ground state.", "The ground state's bands, in r²SCAN, touch or overlap only slightly, and that functional can close a real gap."]}, "run_times": {"this_property": ["r²SCAN single point with independent-particle optics (8 atoms, 784 k-points, 49 empty bands): 9.0 min on 4 vCPUs (AMD EPYC)."]}}